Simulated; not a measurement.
{"formula": "Li2CdSnS4", "space_group": "Pmn2_1", "property": "point defect", "of": {"defect": "Sb on Sn's site"}, "method": {"name": "r²SCAN supercell at one k-point, searched from several starting structures in PBEsol, corrected for its size, and set against HSE06's band edges", "program": "VASP 6.6.1, with our DFT code for the band edges and the permittivity, and pydefect 0.10.1 for the correction"}, "notes": ["Charges from +1 to −1 were calculated, in a supercell of 48 atoms whose images lie 9.6 Å apart. There, at one mean-value k-point, away from Γ, VASP relaxed ten defect structures with PBEsol, and then, with r²SCAN, the best at each charge that the defect held. A relaxation stops, often at its first step in the second functional, once it is predicted to gain under 4 meV more in the first or 8 meV in the second, and that gain is counted. One that runs out of steps may have up to 50 meV left. The size correction (after Kumagai and Oba) uses a static permittivity of 6.5 to 8.2 by axis.", "The remaining notes are on the crystal's structure and ground state.", "The gap in r²SCAN is typically 20 to 30% too narrow, by our tests."], "caution": "Some of these results are doubtful; see the notes after them.", "values": {"host_band_gap_eV": 3.07, "stable_charges": [1, 0, -1], "transition_levels": [{"charges": "+1/0", "above_valence_band_eV": 2.0, "below_conduction_band_eV": 1.06}, {"charges": "0/-1", "above_valence_band_eV": 2.13, "below_conduction_band_eV": 0.94}], "formation_energy_with_fermi_level_at_valence_band_top_eV": {"+1": -1.25, "0": 0.76, "-1": 2.89}, "formation_energy_with_fermi_level_in_mid_gap_eV": 0.29, "growth_for_these_energies": {"favours_the_defect": "most", "chemical_potentials_from_elements_at_0_K_eV": {"Sb": -0.71, "Sn": -1.66}, "in_equilibrium_with": ["solid CdS from the Materials Project", "solid LiSbS₂ from our own calculations", "solid Li₃SbS₄ from the Materials Project"]}, "unpaired_electrons": {"+1": 0, "0": 1, "-1": 0}, "capture_of_a_carrier": {"charge_before": 0, "captures": "hole", "zero_phonon_line_eV": 2.0, "relaxation_energy_eV": 0.63, "mean_phonon_energy_meV": 37, "huang_rhys_factor": 17.0, "classical_barrier_to_nonradiative_capture_eV": 0.74, "emission_peak_if_radiative_eV": 1.37, "emission_width_at_300_K_eV": 0.46}}, "structure": {"cell": {"a": 8, "b": 6.988, "c": 6.536}, "sites": [["Li", "4b", 0.2482, 0.1684, 0], ["Cd", "2a", 0, 0.3419, 0.5], ["Sn", "2a", 0, 0.6698, 0.9977], ["S", "2a", 0, 0.3424, 0.1089], ["S", "2a", 0, 0.6847, 0.63], ["S", "4b", 0.2408, 0.8375, 0.1257]], "relaxed_in": "r²SCAN", "starting_structure": "a measured one from the Crystallography Open Database"}, "ground_state": {"method": "r²SCAN", "program": "our DFT code", "energy_above_hull_meV_per_atom": 0, "magnetic_order": "none"}, "notes_on_the_results": {"notes": ["Aligned by the mean electrostatic potential, HSE06's valence-band top lies 0.41 eV below r²SCAN's, and its conduction-band bottom 0.18 eV above r²SCAN's, whose gap is 2.48 eV with the supercell's settings. These values leave out spin–orbit coupling, which narrows the ground state's gap by 0.02 eV. Unless it is said below, a deep level stays put while those edges move, so its depth changes by that edge's shift.", "At a charge of +1, it has 4 S at 2.36 Å, where Sn had 4 S at 2.40 Å. At a charge of 0, with one unpaired electron and 95% of the atoms' spin on four S and one Sb, it has 4 S at 2.48 Å, where Sn had 4 S at 2.40 Å. At a charge of −1, it has 3 S at 2.46 Å, where Sn had 4 S at 2.40 Å (of which 1 S is now 3.26 Å away), and one S atom has moved 1.1 Å away from the defect's site.", "At a charge of 0 the defect can capture a hole from the valence-band top, which frees 2.00 eV. The atoms then move, by 2.7 amu^½ Å in mass-weighted distance, and give 0.63 eV to phonons, so the emission peaks at 1.37 eV. Of that relaxation, 0.14 eV is the correction for the cell's size, mostly for the ions' polarisation beyond it. The motion and its forces are only those within the cell. By the forces that set off that motion, the phonons' mean energy is 37 meV, and so the Huang–Rhys factor is 17. That makes the band 0.36 eV wide at half its height in the cold, and 0.46 eV at 300 K. The two states' parabolas cross 0.74 eV up, which is the classical barrier to capture without light. Any error in HSE06's gap passes into these energies. Stiff modes rule the phonons' mean energy, so the Huang–Rhys factor is a lower bound. In our tests in GaN, this method's emission peaks were 0.15 to 0.9 eV too low.", "With the Fermi level less than 1.25 eV above the valence-band top, or less than 0.18 eV below the conduction-band bottom, its energy is below zero, so it would form until it had pushed the Fermi level back.", "The charge 0 is stable by only 0.06 eV, which is within this method's error, so it may not be stable at all. Only the nearest neighbours are listed, so longer bonds may be left out. HSE06 often makes so wide a gap too narrow, by a few tenths of an eV or, in the widest, by over 2 eV, so levels may lie further from one edge or both than is given, and one just inside the true gap may be missed. The edges' error also passes into the formation energies of charged states, and of those with a shallow or localised carrier."], "on_the_method": {"known_error": "Twenty donors' levels were 0.15 eV from measured ones on average, but the seven deeper than 0.1 eV were 0.4 off and the worst 1.4; formation energies were 0.5 eV off for Schottky and Frenkel pairs, nearly all in halides, and a like calculation of neutral oxygen vacancies was 0.8 eV off."}}, "run_times": {"this_property": ["Our DFT code, r²SCAN single point (16 atoms, 36 k-points): 12 s on 4 vCPUs (Intel Xeon 6975P-C).", "Our DFT code, HSE06 single point (16 atoms, 36 k-points): 82 s on 16 vCPUs (AMD EPYC).", "Our DFT code, r²SCAN single point with band energies (16 atoms, 54 k-points, bands at 4 k-points): 20 s on 4 vCPUs (AMD EPYC).", "Our DFT code, r²SCAN DFPT Γ-point phonons, permittivity and Born charges with their ground state (16 atoms, 48 k-points, further k-points of its own for the field's response): 93 s on 16 vCPUs (Intel Xeon).", "pydefect, finite-size charge corrections, 11 runs: 2 s each on 4 vCPUs, summing to 22 s.", "Its runs, timed or not, include those on the perfect crystal, and any on an element, but not those behind its hull of competing phases."]}}